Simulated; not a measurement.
{"formula": "MoFe2ZnN", "space_group": "P4/mmm", "property": "altermagnetism and spin splitting", "method": {"name": "r²SCAN", "program": "dft", "known_error": "Its classing of a given order agreed with a second analysis for all 137 antiferromagnets in our tests, so it is as sure as the calculated order and structure."}, "notes": ["In the calculated order, spins are opposed in half of the Fe–Fe pairs at 2.71 Å and in half at 3.83 Å. The real crystal's pattern can be another.", "The remaining notes are on the crystal's structure and ground state.", "r²SCAN can give a metal moments that are too large, or that the real one lacks, and can choose the wrong order.", "r²SCAN puts the magnetic metals Cr, Fe and Co too low in energy beside many of their compounds, so this crystal's energy above the hull may be too high."], "caution": "The crystal's structure or ground state is in some doubt; see the notes after the results.", "values": {"is_altermagnet": false, "largest_spin_moment_within_a_sphere_μB": 2.34, "best_other_order_less_best_altermagnet_meV_per_magnetic_atom": -52}, "structure": {"cell": {"a": 3.827, "c": 4.068}, "sites": [["Mo", "1a", 0, 0, 0], ["Fe", "2e", 0, 0.5, 0.5], ["Zn", "1c", 0.5, 0.5, 0], ["N", "1b", 0, 0, 0.5]], "relaxed_in": "r²SCAN", "starting_structure": "a calculated one from the Alexandria database"}, "ground_state": {"method": "r²SCAN", "program": "dft", "energy_above_hull_meV_per_atom": 137, "magnetic_order": "antiferromagnetic"}, "notes_on_the_results": {"notes": ["It isn't an altermagnet, since a translation takes one spin's atoms to the other's, which makes the two spins' bands the same at every k-point. Of the orders that were searched, the best altermagnet lies 52 meV per Fe higher. That compares the best order of each sort on the structure and k-points of the search's rougher runs, and so leaves out what each gains by relaxing.", "The remaining notes are on the crystal's structure and ground state.", "In its magnetic order, a distortion shifts atoms by up to 0.02 Å, which is averaged out in the structure that is given."]}}